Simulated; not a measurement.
{"formula": "RbNiCl3", "space_group": "P6_3/mmc", "property": "magnetic ordering temperature, exchange couplings and magnons", "method": {"name": "r²SCAN+U (U = 2.4 eV on Ni) fit to collinear orders' energies, with a classical Monte Carlo", "program": "The DFT code and UppASD 6.0.2", "known_error": "On oxides and fluorides with a U it was mostly too low, and came within a quarter of the measured ordering temperature for 7 of 9 in our first test but only 1 of 11 in a second, where it gave 0.1 to 2 times the measured one, and it was far too high for a ferromagnetic iodide."}, "notes": ["These values belong to the calculated collinear order, which may well not be the real one, and another order would have others.", "The couplings are from the energies of collinear orders, with the relaxed crystal held. 10 runs were made, in cells of up to 20 atoms. The k-meshes have 24 to 64 points.", "The Curie–Weiss temperature is much rougher than an ordering temperature, and can have the wrong sign where couplings compete.", "A coupling's neighbours are the number of such pairs that an atom of its first site has, on average.", "With the same couplings, quantum spins S would have mean-field and Curie–Weiss temperatures (S + 1)/S times as large as these classical ones.", "With a U the couplings and magnons may still be too strong. Classical spins order too low, which can hide that in the temperature.", "The remaining notes are on the crystal's structure and ground state.", "In our tests on five chlorides and bromides, the gap in r²SCAN with a U was up to 1.5 eV too narrow.", "r²SCAN+U can choose the wrong magnetic order, or give one to a crystal that really has none."], "caution": "Some of these results are doubtful; see the notes after them.", "structure": {"cell": {"a": 6.997, "c": 5.928}, "sites": [["Rb", "2c", "1/3", "2/3", 0.25], ["Ni", "2a", 0, 0, 0], ["Cl", "6h", 0.8425, 0.685, 0.25]], "relaxed_in": "r²SCAN+U (U = 2.4 eV on Ni)", "starting_structure": "a measured one from the Crystallography Open Database"}, "values": {"neel_temperature_K": null, "mean_field_temperature_K": null, "curie_weiss_temperature_K": -21, "model_keeps_the_order": null, "magnon_bandwidth_meV": null, "mean_spins_with_what_they_induce_μB": {"Ni": 2.0}, "chief_couplings": [{"pair": "Ni–Ni", "distance_Å": 2.96, "neighbours": 2, "spins": "opposed", "J_meV": -1.89}, {"pair": "Ni–Ni", "distance_Å": 7.0, "neighbours": 6, "spins": "67% opposed", "J_meV": -0.29}]}, "measured": ["The measured magnetic order is antiferromagnetic, at 2 K, by neutron diffraction, on a single crystal (Rheinstädter et al., arXiv:cond-mat/0406144, 2004).", "The measured Néel temperature is 11.1 K (quoted by Zaliznyak et al., 2006).", "A real order can be non-collinear, or repeat over a longer distance than any of the few arrangements that are calculated.", "Measured: Curie-Weiss temperature -100 K (polycrystal, magnetic susceptibility).", "Measured: Curie-Weiss temperature -101 K."], "ground_state": {"method": "r²SCAN+U", "program": "dft", "energy_above_hull_meV_per_atom": 0, "magnetic_order": "antiferromagnetic"}, "notes_on_the_results": {"notes": ["They are fitted to E = −Σ J e·e over pairs of unit vectors, so a positive J favours parallel spins. There are 3 couplings, out to 7.0 Å, which take in those of longer bonds. Of the couplings, 1 is too small to tell from none, and taken as none. The fit misses the energies by 0.08 meV per spin, where those energies span 5.0 meV per spin. So large a misfit could hide weak couplings that matter, so the results are rough.", "All of one atom's couplings add up to: Ni +4.35 meV. In such a sum each counts as positive where it favours this order. In the model, parallel spins lie 4.9 meV per spin above this order, with the structure held.", "Cooled in UppASD, the model ends in a spiral or canted state, 0.15 meV per spin below this order. That gain is 6.3% of the cooled state's energy. In that state the Ni–Ni pairs at 7.00 Å that are parallel in this order have a mean cosine of −0.50, and the Ni–Ni pairs at 7.00 Å that are opposed in this order have a mean cosine of −0.50. The gain is under twice what the fit misses its own energies by, so it doesn't show which state is really lower.", "In a classical Monte Carlo (UppASD) the cooled state orders at 7.9 K, against 18 K in mean field. Since that state isn't the collinear order that was calculated, neither of its temperatures is given as a value."]}, "run_times": {"this_property": ["r²SCAN+U single point, 10 runs (spin-polarised): from 14 s (10 atoms, 4×4×4 k-mesh) to 32 s (20 atoms, 24 k-points) on 4 vCPUs (AMD EPYC), summing to 4.0 min.", "UppASD, classical Heisenberg Monte Carlo temperature scan with the model's ground state (4 spins and 16 couplings per cell, supercells of some thousands of spins): 20 s on 16 vCPUs (Intel Xeon).", "Together these used 21 vCPU-minutes."]}}